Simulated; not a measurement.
{"formula": "Sc4BiAs2", "space_group": "Cmcm", "property": "optical response and colour of a metal", "method": {"name": "r²SCAN", "program": "dft", "known_error": "In our tests on 21 metals, its reflectance near 633 nm missed the measured one by 4 percentage points in the median, but by 19 to 28 in copper, TiN and AuAl₂, and in an earlier test by 38 in VN."}, "notes": ["The spectrum is that of independent particles, without local fields or spin–orbit coupling. The free electrons' damping isn't calculated, but taken as 0.1 eV. The transitions between bands are smeared by 0.1 eV, and their lifetimes, which would smooth peaks and dips, are left out.", "A reflectance is a flat surface's at normal incidence, and the colour is that of its mirror reflection in daylight. They and ε are means over polarisations. The film is free-standing and has that mean ε, and the sunlight is AM1.5G. The sphere is far smaller than the wavelength, and a value for a range is a mean over photon energy.", "The lowest plasmon is taken as the first energy at which ε₁ rises through zero with an ε₂ under 2, or under 5 if that zero is sharp. The strongest peak of energy loss can lie far higher. Over 8 eV ε₁ often grazes zero, so the plasmon can be many eV wide, and another zero could have counted. Its energy hasn't been tested against measurement."], "values": {"unscreened_plasma_energy_of_free_electrons_eV": 2.25, "least_unscreened_plasma_energy_over_polarisations_eV": 1.23, "polarisation_of_plasmon_and_onset": "along a", "lowest_plasmon_eV": 15.92, "interband_onset_eV": null, "reflectance_percent": {"450 nm": 41, "550 nm": 43, "633 nm": 40, "650 nm": 39}, "permittivity_at_633_nm": {"ε1": 12, "ε2": 12}, "interband_ε2": {"0.5 eV": 27, "0.75 eV": 16, "1 eV": 12, "1.25 eV": 8.3, "1.5 eV": 7.7, "2 eV": 12, "3 eV": 13, "5 eV": 8.1}, "colour_CIELAB": {"L*": 71, "a*": -3, "b*": 1, "C*": 3}, "sunlight_absorbed_by_an_opaque_piece_percent": 58, "daylight_through_a_10_nm_film_percent": 30, "width_of_hyperbolic_range_eV": 0.0, "absorption_of_a_small_sphere_in_water_um2_per_um3": {"400 to 700 nm": 12, "700 to 1350 nm": 7.0}, "mean_interband_ε2_from_800_to_2500_nm": 13}, "structure": {"cell": {"a": 3.96, "b": 12.677, "c": 12.894}, "sites": [["Sc", "4a", 0, 0, 0], ["Sc", "4c", 0, 0.4308, 0.25], ["Sc", "8f", 0, 0.2612, 0.6203], ["Bi", "4c", 0, 0.1068, 0.25], ["As", "8f", 0, 0.3666, 0.0562]], "relaxed_in": "r²SCAN", "starting_structure": "a calculated one from the Alexandria database"}, "ground_state": {"method": "r²SCAN", "program": "dft", "energy_above_hull_meV_per_atom": 42, "magnetic_order": "none"}, "notes_on_the_results": {"notes": ["The free electrons' plasma energy is 2.25 eV (2.7 along a, 2.5 along b and 1.2 along c). The plasmon is given for light polarised along a, where the crystal conducts best. That polarisation's ε₁ first rises through zero at 1.09 eV, but with an ε₂ of 11 that is too damped to count as a plasmon. The lowest zero that is sharp, or has little loss, is the plasmon at 15.92 eV.", "Up to 8 eV, the mean ε₂ of the transitions between bands has a local peak of 16 at 2.4 eV. For light polarised along a, the ε₂ of the transitions between bands is already over 1 at 0.3 eV, the lowest energy that is looked at, so no onset is given. A clear window, in which it stays under 1 just above the plasmon, is looked for only where the plasmon lies under 5 eV.", "At 633 nm, depending on the polarisation, it reflects 37% along a, 43% along b and 41% along c, a contrast of 6 points.", "Between 0.5 and 5 eV, a small sphere of it in water absorbs with its most prominent peak at 1.20 eV, where its cross-section for each volume is 9.4 μm² per μm³ and ε is 0.38 + 8.3i for the polarisation that absorbs most. By 5 eV that cross-section has risen further, to 60. The sphere's plasmon needs ε₁ near −3.5 and a small ε₂.", "From 0.3 eV, the lowest energy that is looked at, to 1.18 eV, ε₁ is negative for one polarisation and positive for another, and that is the widest of several such stretches. But to count as hyperbolic it has to be larger in size than ε₂ in both, and no such range is 0.05 eV wide. Within that stretch it comes nearest at 0.74 eV, where ε is −6.9 + 18i along a, −14 + 19i along b and 10 + 14i along c."]}, "run_times": {"this_property": ["r²SCAN single point with independent-particle optics (14 atoms, 192 k-points, 223 bands, k·p interpolation between the k-points): 5.8 min on 4 vCPUs (Intel Xeon)."]}}